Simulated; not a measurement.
{"series": "The coherent twin boundary on (1 1 1) in fcc Pd, by biaxial strain", "what_changes": "the biaxial strain", "about": "These values are gathered from the members' own records, and the series may have further members that aren't given here. A pair of members is compared in the methods that have both. The methods disagree on it if two put it in opposite orders, each by more than any stated margin, and it's otherwise too close to tell if one is within that margin. Signs are counted likewise. A percentage is null where the mean size is within the margin. Agreement between methods doesn't show that they're right.", "quantities": [{"quantity": "the fault's energy, in mJ/m²", "methods_and_checks": [{"for": ["−2% of biaxial strain", "+2% of biaxial strain"], "about": "r²SCAN relaxed a member in the DFT code, with plane waves and PAW, and any other functional is a single point on that structure, scaled to its own volume but for HSE06 and TASK. The strain lies in the fault's plane, and the crystal is free along the normal. Against measured intrinsic faults in eight fcc metals, three of them from compilations, the median error was 7% (11 mJ/m²) in r²SCAN, 9% in PBEsol and 21% in RPBE. Other stackings weren't checked, nor any hcp metal but Co. The effect of strain or of carriers hasn't been checked against measurements."}, {"for": ["none"], "about": "r²SCAN relaxed a member in the DFT code, with plane waves and PAW, and any other functional is a single point on that structure, scaled to its own volume but for HSE06 and TASK. Against measured intrinsic faults in eight fcc metals, three of them from compilations, the median error was 7% (11 mJ/m²) in r²SCAN, 9% in PBEsol and 21% in RPBE. Other stackings weren't checked, nor any hcp metal but Co."}], "members": [{"member": "−2% of biaxial strain", "r2SCAN": 65.3, "PBEsol": 66.5, "RPBE": 53.4, "LDA": 71.4}, {"member": "none", "r2SCAN": 77.3, "PBEsol": 80.0, "RPBE": 62.0, "LDA": 86.9}, {"member": "+2% of biaxial strain", "r2SCAN": 89.1, "PBEsol": 89.8, "RPBE": 68.9, "LDA": 98.4}], "agreement": {"margin": 2.0, "all methods": {"on_each_member's_sign": {"agree": 3, "disagree": 0}, "on_each_pair's_order": {"agree": 3, "disagree": 0}}, "PBEsol against r2SCAN": {"on_each_member's_sign": {"agree": 3, "disagree": 0}, "on_each_pair's_order": {"agree": 3, "disagree": 0}, "mean_difference": 1.53, "mean_absolute_difference_as_percent_of_the_mean_size": 2.0, "mean_absolute_difference_in_changes_between_members_as_percent_of_their_mean_size": 8.4}, "RPBE against r2SCAN": {"on_each_member's_sign": {"agree": 3, "disagree": 0}, "on_each_pair's_order": {"agree": 3, "disagree": 0}, "mean_difference": -15.8, "mean_absolute_difference_as_percent_of_the_mean_size": 20.5, "mean_absolute_difference_in_changes_between_members_as_percent_of_their_mean_size": 34.9}, "LDA against r2SCAN": {"on_each_member's_sign": {"agree": 3, "disagree": 0}, "on_each_pair's_order": {"agree": 3, "disagree": 0}, "mean_difference": 8.33, "mean_absolute_difference_as_percent_of_the_mean_size": 10.8, "mean_absolute_difference_in_changes_between_members_as_percent_of_their_mean_size": 14.7}}}]}